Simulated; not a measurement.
{"formula": "Cs2NaMoCl6", "space_group": "Fm-3m", "property": "magnetocrystalline anisotropy and orbital moments", "method": {"name": "r²SCAN with spin–orbit coupling, in the projected form, by second variation", "program": "dft", "known_error": "On insulators with first-row d³ or high-spin d⁵ ions in our tests, it missed the measured anisotropy by up to 0.35 meV per magnetic atom. On eight of those in the DFT code, second variation missed by up to 0.13 meV, which was half of that crystal's measured value, and gave the wrong sign for one with a tiny anisotropy. r²SCAN has no unique form for spins that can tilt. On 60 random magnets with small cells, in the DFT code but with older PAW data and coarser k-meshes, the spin–orbit part in its multicollinear form, which we trust less, differed from the projected form's by a median of 21%, and had the other sign for 6. In the projected form, second variation came within 10% of self-consistent runs for 56 of the 58 of those that had both."}, "notes": ["Spin–orbit coupling is added to the collinear state by second variation. In r²SCAN the spin moments within atomic spheres are Mo ±2.08 μB. This calculation leaves out the U, so its moments and gap differ from the ground state's. Without spin–orbit coupling, and on a rough k-mesh, the gap is about 2.6 eV.", "With 4d and 5d ions we have set three insulators against measurements, whose sizes are uncertain by a factor of two or three. For SrRu₂O₆ and NaOsO₃ r²SCAN gave the measured easy axis, but a smaller size, by up to about five times, or fifteen with canting left out. For (NH₄)₂ReF₆, with rubidium standing in for its ammonium, it gave about twice the size that a powder's susceptibility suggests, and the other sign.", "The anisotropy is for 0 K, and includes the dipolar energy. We haven't tested the orbital moments against measurements.", "The remaining notes are on the crystal's structure and ground state.", "r²SCAN+U+rVV10 can choose the wrong magnetic order, or give one to a crystal that really has none."], "caution": "The crystal's structure or ground state is in some doubt; see the notes after the results.", "structure": {"cell": {"a": 10.371}, "sites": [["Cs", "8c", 0.25, 0.25, 0.25], ["Na", "4a", 0, 0, 0], ["Mo", "4b", 0.5, 0.5, 0.5], ["Cl", "24e", 0.2618, 0, 0]], "relaxed_in": "r²SCAN+U+rVV10 (U = 2.7 eV on Mo)", "starting_structure": "a calculated one from the Materials Project"}, "values": {"anisotropy_constant_MJ_per_m3": 0.0018, "anisotropy_energy_meV_per_magnetic_atom": 0.0031, "easy_axis": "c", "direction_is_clear_of_the_known_error": false, "orbital_moments_μB": {"spins along c": {"Mo": -0.054, "Cl": 0.002}, "spins along a": {"Mo": -0.054, "Cl": 0.002}}}, "ground_state": {"method": "r²SCAN+U+rVV10", "program": "dft", "energy_above_hull_meV_per_atom": 0, "magnetic_order": "antiferromagnetic"}, "notes_on_the_results": {"notes": ["In the calculated order, spins are opposed in 2/3 of the Mo–Mo pairs at 7.33 Å and in none at 10.37 Å. The real crystal's pattern can be another.", "The easy axis comes out as c. Spins at right angles to it, along a, cost 0.0031 meV per magnetic atom more, so K = 0.0018 MJ/m³, to within about 0.0003 from the k-points and their smearing. K is less than semilocal functionals usually miss by in an insulator, so which direction is easier isn't settled. The order has less symmetry than the crystal, and this is for the domain whose spins are reversed by the shortest step along [011] and kept by that along [110].", "In meV per magnetic atom, the energy along a less that along c is made of +0.0088 from spin–orbit coupling in second variation and −0.0057 from the dipolar fields between the atoms (without a sample's shape). Half the change in each element's spin–orbit energy is Cs +0.0002, Na +0.0000, Mo +0.0092, Cl −0.0006. That splits what two elements cause together equally between them, and would add up to the first part if second order were exact.", "Orbital moments are means over a site's atoms, projected on orthogonalised (Löwdin) atomic orbitals, in second variation, and positive where parallel to the atom's spin.", "The dipolar part is summed over the spin density of the run without spin–orbit coupling. It leaves out each atom's field on itself, taking an atom to be all the points that lie nearest to it.", "In its projected form, r²SCAN sees the spin density only along the direction that is being tested, so a tilt of the spins away from that direction has no exchange field.", "The finest k-mesh has 216 points, with a smearing of 0.05 eV. The directions are compared by their free energies at that smearing. The PAW data and the cutoff, of 495 eV, are the defaults of the DFT code.", "The remaining notes are on the crystal's structure and ground state.", "The gap in r²SCAN+U+rVV10 may be too narrow, but a U on Mo or W can also open a gap in a crystal that is really a metal."]}, "run_times": {"this_property": ["r²SCAN single point (20 atoms, 3×3×3 k-mesh, spin-polarised): 20 s on 8 vCPUs (Intel Xeon).", "NumPy and SciPy, dipolar sum over the spin density: 17 s on 8 vCPUs (Intel Xeon).", "r²SCAN single point with force-theorem magnetic anisotropy, continued from the converged state (20 atoms, 3×3×3 k-mesh, 6×6×6 k-mesh for the non-self-consistent bands, spin-polarised): 2.4 min on 8 vCPUs (Intel Xeon).", "Together these used 24 vCPU-minutes."]}}